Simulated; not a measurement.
{"formula": "Ba4SeS3", "space_group": "Cmmm", "property": "point defect", "of": {"defect": "K on Ba's site", "site": ["Ba", "4g", 0.2446, 0, 0]}, "method": {"name": "HSE06 supercell at one k-point, with the atoms held where r²SCAN+rVV10 left them after a search in PBEsol, and corrected for its size", "program": "VASP 6.6.1, with our DFT code for the band gap and the permittivities, and pydefect 0.10.1 for the correction", "known_error": "Only two deep acceptors' levels were checked, which were 0.06 and 0.13 eV deeper than measured; it binds localised holes less deeply than our study in r²SCAN, by up to 2 eV in the widest gaps."}, "notes": ["Only the nearest neighbours are listed, so longer bonds may be left out.", "The remaining notes are on the crystal's structure and ground state.", "The gap in r²SCAN+rVV10 is typically 20 to 30% too narrow, by our tests."], "caution": "Some of these results are doubtful; see the notes after them.", "structure": {"cell": {"a": 9.118, "b": 12.894, "c": 4.558}, "sites": [["Ba", "4g", 0.2446, 0, 0], ["Ba", "4j", 0, 0.2473, 0.5], ["Se", "2c", 0.5, 0, 0.5], ["S", "2d", 0, 0, 0.5], ["S", "4e", 0.25, 0.25, 0]], "relaxed_in": "r²SCAN+rVV10", "starting_structure": "a calculated one from the Alexandria database"}, "values": {"host_band_gap_eV": 2.99, "stable_charges": [0, -1], "further_charges_may_be_stable": true, "transition_levels": [{"charges": "0/-1", "above_valence_band_eV": null, "below_conduction_band_eV": null}]}, "ground_state": {"method": "r²SCAN+rVV10", "program": "our DFT code", "energy_above_hull_meV_per_atom": 5, "magnetic_order": "none"}, "notes_on_the_results": {"notes": ["Charges from +3 to −1 were calculated, in a supercell of 48 atoms whose images lie 12.1 Å apart. There, at one mean-value k-point, away from Γ, VASP relaxed 16 defect structures with PBEsol, and then, with r²SCAN+rVV10, the best at each charge that the defect held. A relaxation stops, often at its first step in the second functional, once it is predicted to gain under 4 meV more in the first or 8 meV in the second, and that gain is counted. One that runs out of steps may have up to 50 meV left. The size correction (after Kumagai and Oba) uses a static permittivity of 12.7. Of two sites it is on the one that is lowest at a charge of −1, by 0.01 eV in PBEsol. Its other charges were started only there, and on another site its levels may differ.", "VASP then ran HSE06 on two of the defect's structures and on the perfect cell, with the atoms held. Those are the states that were stable in r²SCAN or might become so, and the hybrid hasn't tested any other charge. The valence-band top is the perfect cell's highest level, moved by r²SCAN's step from its k-point to the true top, and the gap of 3.0 eV is HSE06's by our DFT code.", "As the Fermi level rises through the gap, the defect's charge goes from 0 to −1. (0/−1) isn't settled: at a charge of 0, the study in r²SCAN, with self-interaction taken out, traps its hole, and the hybrid binds it less than that study does, and by under 0.6 eV if at all, on a structure from that study. It isn't known whether the defect can turn positive.", "Counting from the valence-band top, the study from r²SCAN+rVV10's energies, in the same gap, has (0/−1) at 0.55 eV. That study's energy at a charge of 0 isn't plain r²SCAN's, whose self-interaction tends to spread a carrier. The trapped hole's energy is taken from its orbital, as calculated in the same structure without that carrier.", "At a charge of −1, it has 4 S at 3.25 to 3.30 Å and 2 Se at 3.31 Å, where Ba had 4 S at 3.19 to 3.22 Å and 2 Se at 3.26 Å.", "With self-interaction taken out, the study in r²SCAN traps a hole 0.55 eV from the valence-band top, at a charge of 0. Methods can differ by half an eV or more on such a carrier, even on one structure.", "These further numbers aren't settled. A state at a charge of 0 isn't counted, since a carrier is bound less than in r²SCAN with its self-interaction taken out. If it is counted, then by HSE06's own states, at 0 and −1, (0/−1) lies 0.13 eV above the valence-band top.", "No starting structure put a second hole into the first one's distortion, so a state with two may lie lower than any here, which would deepen its level or add one.", "HSE06 often makes so wide a gap too narrow, by a few tenths of an eV or, in the widest, by over 2 eV, so levels may lie further from one edge or both than is given, and one just inside the true gap may be missed."]}, "run_times": {"this_property": ["Our DFT code, r²SCAN single point, 2 runs (8 atoms): 7 s (32 k-points) and 11 s (128 k-points) on 4 vCPUs (AMD EPYC).", "Our DFT code, r²SCAN single point with band energies, 2 runs (8 atoms, 32 k-points): 9 s (bands at 15 k-points) and 15 s (bands at 63 k-points) on 4 vCPUs (AMD EPYC).", "Our DFT code, HSE06 single point with band energies (8 atoms, 45 k-points, bands at 3 k-points): 53 s on 16 vCPUs (Intel Xeon).", "Our DFT code, r²SCAN single point with band energies (8 atoms, 105 k-points, bands at 4 k-points): 14 s on 4 vCPUs (Intel Xeon).", "Our DFT code, r²SCAN DFPT Γ-point phonons, permittivity and Born charges with their ground state (8 atoms, 54 k-points, further k-points of its own for the field's response): 37 s on 16 vCPUs (Intel Xeon).", "pydefect, finite-size charge corrections, 26 runs: 1 to 4 s each on 4 vCPUs, summing to 53 s.", "Its runs, timed or not, include those on the perfect crystal, and the semilocal search for the defect's structures."]}}